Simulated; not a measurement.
{"formula": "La2TiO5", "space_group": "Pnma", "property": "point defect", "of": {"defect": "Zr on La's site", "site": ["La", "4c", 0.1364, 0.25, 0.5608]}, "method": {"name": "r²SCAN supercell at one k-point, searched from several starting structures in PBEsol, corrected for its size, and set against HSE06's band edges", "program": "VASP 6.6.1, with our DFT code for the band edges and the permittivity, and pydefect 0.10.1 for the correction", "known_error": "Twenty donors' levels were 0.15 eV from measured ones on average, but the seven deeper than 0.1 eV were 0.4 off and the worst 1.4; formation energies were 0.5 eV off for Schottky and Frenkel pairs, nearly all in halides, and a like calculation of neutral oxygen vacancies was 0.8 eV off."}, "notes": ["Charges from +1 to −1 were calculated, in a supercell of 96 atoms whose images lie 11.0 Å apart. There, at one mean-value k-point, away from Γ, VASP relaxed twelve defect structures with PBEsol, and then, with r²SCAN, the best at each charge that the defect held. A relaxation stops, often at its first step in the second functional, once it is predicted to gain under 4 meV more in the first or 8 meV in the second, and that gain is counted. One that runs out of steps may have up to 50 meV left. The size correction (after Kumagai and Oba) uses a static permittivity of 15 to 72 by axis. Of two sites it is on the one that is lowest at a charge of +1, by 0.18 eV in PBEsol. Its other charges were started only there, and on another site its levels may differ.", "Where Zr has a partly filled d or f shell, its levels are less sure, since r²SCAN misplaces such a shell.", "Only the nearest neighbours are listed, so longer bonds may be left out. In such a compound of Ti, HSE06's gap may be too wide as well as too narrow, and the levels' depths err with it. The edges' error also passes into the formation energies of charged states, and of those with a shallow or localised carrier.", "The remaining notes are on the crystal's structure and ground state.", "In a wide-gap oxide of Ti, V, Nb, Ta, Mo or W, the gap in r²SCAN is typically 0 to 15% below the measured edge of absorption, by our tests."], "caution": "Some of these results are doubtful; see the notes after them.", "values": {"host_band_gap_eV": 5.12, "stable_charges": [1], "further_charges_may_be_stable": true, "transition_levels": [], "formation_energy_with_fermi_level_at_valence_band_top_eV": {"+1": -2.94}, "formation_energy_with_fermi_level_in_mid_gap_eV": -0.38, "growth_for_these_energies": {"favours_the_defect": "most", "chemical_potentials_from_elements_at_0_K_eV": {"Zr": -1.71, "La": -2.0}, "in_equilibrium_with": ["solid La₅Ti₅O₁₇", "solid LaTiO₃ from the Materials Project", "solid La₂Zr₂O₇ from the Materials Project"]}}, "structure": {"cell": {"a": 11.038, "b": 3.929, "c": 11.431}, "sites": [["La", "4c", 0.096, 0.25, 0.2157], ["La", "4c", 0.1364, 0.25, 0.5608], ["Ti", "4c", 0.1935, 0.25, 0.8722], ["O", "4c", 0.0385, 0.25, 0.8299], ["O", "4c", 0.2264, 0.25, 0.0337], ["O", "4c", 0.2618, 0.25, 0.3758], ["O", "4c", 0.2811, 0.25, 0.7298], ["O", "4c", 0.4915, 0.25, 0.102]], "relaxed_in": "r²SCAN", "starting_structure": "a measured one from the Crystallography Open Database"}, "ground_state": {"method": "r²SCAN", "program": "our DFT code", "energy_above_hull_meV_per_atom": 0, "magnetic_order": "none"}, "notes_on_the_results": {"notes": ["Aligned by the mean electrostatic potential, HSE06's valence-band top lies 0.69 eV below r²SCAN's, and its conduction-band bottom 0.60 eV above r²SCAN's, whose gap is 3.84 eV with the supercell's settings. Unless it is said below, a deep level stays put while those edges move, so its depth changes by that edge's shift.", "It isn't known whether the defect can turn negative.", "At a charge of +1, it has 7 O at 2.12 to 2.37 Å, where La had 7 O at 2.45 to 2.53 Å. At a charge of 0 the defect has the localised electron. 85% of its orbital is on one Ti. The Ti's 5 bonds to O, of 1.79 to 2.07 Å, lengthen by between 0.03 and 0.14 Å.", "At a charge of −1 it or the atoms near it can rearrange, but the best such structure that was found misses being stable by 0.00 eV where it comes nearest: it has 6 O at 2.12 to 2.47 Å, where La had 7 O at 2.45 to 2.53 Å (of which 1 O is now 3.28 Å away), and lies 0.5 Å off the site.", "The following capture's numbers are only for information, and aren't settled, since the energy of one of its two charges isn't. At a charge of 0 the defect can capture a hole from the valence-band top, which frees 4.22 eV. The atoms then move, by 1.7 amu^½ Å in mass-weighted distance, and give 1.02 eV to phonons, so the emission peaks at 3.20 eV. Of that relaxation, 0.33 eV is the correction for the cell's size, mostly for the ions' polarisation beyond it. The motion and its forces are only those within the cell. By the forces that set off that motion, the phonons' mean energy is 73 meV, and so the Huang–Rhys factor is 14. That makes the band 0.64 eV wide at half its height in the cold, and 0.68 eV at 300 K. The two states' parabolas cross 2.5 eV up, which is the classical barrier to capture without light. Any error in HSE06's gap passes into these energies.", "An electron traps itself beside it by 0.90 eV, and in the perfect crystal by 0.76 eV, so the defect hardly binds it, and the energy and levels at a charge of 0 aren't counted.", "These numbers aren't settled, and are only for information. With the Fermi level at the valence-band top, the formation energy came out at 1.28 eV at a charge of 0 and 6.41 eV at −1. A localised carrier's energy is from an orbital of the distorted cell without it, and moves with its band edge from r²SCAN to HSE06. Counted from the valence-band top, the runs put the level (+1/0) at 4.22 eV.", "O₂ is taken as no richer than at 1000 K and 1 bar, and all else is at 0 K. With the Fermi level less than 2.94 eV above the valence-band top its energy is below zero, so it would form until it had pushed the Fermi level back."]}, "run_times": {"this_property": ["Our DFT code, r²SCAN single point (32 atoms, 20 k-points): 21 s on 4 vCPUs (AMD EPYC).", "Our DFT code, HSE06 single point with band energies (32 atoms, 12 k-points, bands at 2 k-points): 4.9 min on 16 vCPUs (AMD EPYC).", "Our DFT code, r²SCAN single point with band energies (32 atoms, 48 k-points, bands at 4 k-points): 12 s on 16 vCPUs (AMD EPYC).", "Our DFT code, r²SCAN DFPT Γ-point phonons, permittivity and Born charges with their ground state (32 atoms, 20 k-points, further k-points of its own for the field's response): 1.9 min on 16 vCPUs (AMD EPYC).", "pydefect, finite-size charge corrections, 18 runs: 3 to 7 s each on 4 vCPUs, summing to 75 s.", "Its runs, timed or not, include those on the perfect crystal, and any on an element, but not those behind its hull of competing phases."]}}